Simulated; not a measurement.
{"formula": "CeTiV2O6", "space_group": "P1", "property": "altermagnetism and spin splitting", "method": {"name": "r²SCAN+U (U = 1 eV on Ce, 1.4 eV on Ti and 1 eV on V)", "program": "dft", "known_error": "Its classing of a given order agreed with a second analysis for all 137 antiferromagnets in our tests, so it is as sure as the calculated order and structure."}, "notes": ["These values belong to the calculated collinear order, which may well not be the real one, and another order would have others.", "The remaining notes are on the crystal's structure and ground state.", "In our tests on oxides, the gap in r²SCAN with a U missed measured ones by 0.5 eV on average, and was about as often too wide as too narrow.", "r²SCAN+U can choose the wrong magnetic order, or give one to a crystal that really has none.", "With a U, an order of the d orbitals can distort a crystal far more than it really does."], "caution": "The crystal's structure or ground state is in some doubt; see the notes after the results.", "structure": {"cell": {"a": 5.271, "b": 5.29, "c": 5.642, "alpha": 117.17, "beta": 90.62, "gamma": 119.18}, "sites": [["Ce", "1a", 0, 0, 0], ["Ti", "1a", 0.5207, 0.0426, 0.5664], ["V", "1a", 0.2118, 0.4379, 0.6537], ["V", "1a", 0.722, 0.4514, 0.1758], ["O", "1a", 0.1443, 0.5958, 0.4048], ["O", "1a", 0.3777, 0.3145, 0.8635], ["O", "1a", 0.4485, 0.2618, 0.4019], ["O", "1a", 0.5526, 0.9392, 0.8678], ["O", "1a", 0.8062, 0.9498, 0.4031], ["O", "1a", 0.9327, 0.4827, 0.8635]], "relaxed_in": "r²SCAN+U (U = 1 eV on Ce, 1.4 eV on Ti and 1 eV on V)", "starting_structure": "a calculated one from the Alexandria database"}, "values": {"is_altermagnet": false, "largest_spin_moment_within_a_sphere_μB": 2.08}, "ground_state": {"method": "r²SCAN+U", "program": "dft", "energy_above_hull_meV_per_atom": 75, "magnetic_order": "antiferromagnetic"}, "notes_on_the_results": {"notes": ["In the calculated order, V spins are parallel out to 3.76 Å, and opposed in all of the V1–V2 pairs at 3.83 Å and in all at 3.88 Å. In the calculated order, Ce spins are opposed in all of the Ce–Ce pairs at 5.27 Å and in all at 5.29 Å. An element's sites are numbered as they come in the structure. The real crystal's pattern can be another.", "It isn't an altermagnet, since a translation takes one spin's atoms to the other's, which makes the two spins' bands the same at every k-point. None of the orders that were searched is one.", "The remaining notes are on the crystal's structure and ground state.", "The crystal's relaxation began in space group R3 with 10 atoms in the primitive cell, and didn't keep that symmetry."]}}